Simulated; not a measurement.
{"formula": "LuOs3B2", "space_group": "P6/mmm", "property": "plasma frequency and Fermi velocity", "method": {"name": "r²SCAN", "program": "The DFT code and BoltzTraP2 26.3.1", "known_error": "In our tests on 28 metals, its plasma frequencies missed the measured ones by 13% in the median and were mostly too high, most of all in the magnets Fe and FeSn, at 1.7 and 2.6 times the measured."}, "notes": ["BoltzTraP2 interpolated the bands from 528 irreducible k-points. The sums over the Fermi surface are at 300 K, without spin–orbit coupling. The plasma frequency is Drude's, unscreened. All electrons are taken to have one mean free path λ, which isn't calculated. Correlations that make electrons heavier are left out."], "structure": {"cell": {"a": 5.493, "c": 3.009}, "sites": [["Lu", "1a", 0, 0, 0], ["Os", "3g", 0.5, 0, 0.5], ["B", "2c", "1/3", "2/3", 0]], "relaxed_in": "r²SCAN", "starting_structure": "a measured one from the Crystallography Open Database"}, "values": {"plasma_frequency_eV": 4.4, "rms_fermi_velocity_1e5_m_per_s": 4.66, "resistivity_times_mean_free_path_1e-16_ohm_m2": 12.8, "lowest_plasma_frequency_eV": 3.9, "highest_plasma_frequency_eV": 5.26, "resistivity_times_mean_free_path_along_best_axis_1e-16_ohm_m2": 10.0, "resistivity_times_mean_free_path_along_worst_axis_1e-16_ohm_m2": 14.8}, "ground_state": {"method": "r²SCAN", "program": "dft", "energy_above_hull_meV_per_atom": 89, "magnetic_order": "none"}, "notes_on_the_results": {"notes": ["The plasma frequency is 3.90 eV in the ab plane and 5.26 along c, with a root mean square of 4.40. On their own k-mesh, these sums have 0.45 states per eV and atom at the Fermi level.", "The resistivity times λ is 14.8 × 10⁻¹⁶ Ω m² in the ab plane and 10.0 along c, with a harmonic mean of 12.8."]}, "run_times": {"this_property": ["r²SCAN single point with band energies, 4 runs (6 atoms, 637 k-points): from 10 s (bands at 96 k-points) to 15 s (bands at 320 k-points) on 4 vCPUs (AMD EPYC), summing to 50 s.", "r²SCAN single point with band energies (6 atoms, 637 k-points, bands at 528 k-points): 8 s on 16 vCPUs (AMD EPYC).", "BoltzTraP2, band interpolation and Boltzmann transport, 3 runs (6 atoms, 5 bands): from 7 s (96 irreducible k-points) to 9 s (528 irreducible k-points) on 4 vCPUs (Intel Xeon), summing to 23 s.", "Together these used 7.0 vCPU-minutes."]}}